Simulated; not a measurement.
{"guest": "Ti", "face": "RhAl(110)", "about": "Ti in place of Rh, from the face inwards. That bears on whether it gathers at the face of a growing film of RhAl, or is buried in it. The face was cut from the crystal with a = 2.99 Å, with Al and Rh outermost.", "method": "Plane-wave PAW DFT in VASP 6.6.1, with its usual datasets at 450 eV. rev-vdW-DF2 made the structures, from the proposals of the learned potential PET-MAD. RPBE, BEEF-vdW and r²SCAN+rVV10 are single points on those, with all lengths scaled to each one's own lattice. The face is an ideal one, in a small cell with no other defect, and energies are electronic unless they say otherwise. The slab is Al36Rh36, 10.7 Å thick with its lowest 24 atoms held, in a cell of 0.76 nm² by 24.1 Å. Its k-mesh is 3×3 for structures and 4×4 shifted for energies, which are extrapolated from a Gaussian smearing of 0.2 eV, and have a dipole correction. The slab's runs have no spin, and each state was tested for a magnet from one start in rev-vdW-DF2. Against rev-vdW-DF2's, lengths are +1.1% in RPBE, +0.7% in BEEF-vdW, -0.5% in r²SCAN+rVV10. The guest is counted from solid Ti, and the atom that it replaces from solid Rh, which needn't be in equilibrium with this compound.", "search": "One Rh atom was replaced in each of 3 of its planes. At each site, PET-MAD relaxed 32 starts up to 1.5 Å off the site, and DFT the lowest one or two that stayed within 2.4 Å of it and left the other atoms on theirs. Any structure in which whole planes of the film had slid was set aside, even if lower, since these values are for the unfaulted film. The guest may be lower between the atoms, on top of the face, or where a neighbour has filled the site, none of which is sought here, and nor is any barrier.", "known_errors": ["Our check against measurements, mostly quoted ones, had only lone atoms in pure metals, with no halogen and only two on a lattice site. It added the interstitials' zero-point energies. For the deepest H's energy against the enthalpy of solution in the bulk, in 14 cases (H), rev-vdW-DF2 was off by a mean 0.11 eV (24% of their mean size), and by 21% in the changes between them, which met our mark. The first figure is 42% in RPBE, 52% in BEEF-vdW and 23% in r²SCAN+rVV10. For the face's state against the deepest, beside the enthalpy of segregation, in 15 cases (C, S, Si and H), rev-vdW-DF2 was off by a mean 0.29 eV (23% of their mean size), and by 56% in the changes between them, which missed our mark. The first figure is 25% in RPBE, 25% in BEEF-vdW and 30% in r²SCAN+rVV10. Those on a lattice site were off by 0.70 eV (50%) and 0.75 eV (79%), against measurements that we had marked beforehand as weak.", "In random samples, the differences between a case's states and tops moved by a mean 0.01 eV (1% of their mean size) and at most 0.10 eV, in 174 cases, with two more k-points each way in rev-vdW-DF2. Lone atoms' formation energies then moved by a mean 0.01 eV (1% of their mean size) and at most 0.14 eV, in 171 cases. The Bader charges' grid wasn't tested.", "Our DFT code, a second code with its own datasets, differed on the energies between states and tops by a mean 0.02 eV (1% of their mean size) and at most 0.14 eV, in 122 cases, and in r²SCAN+rVV10 by a mean 0.02 eV (1% of their mean size) and at most 0.15 eV, in 122 cases. It didn't repeat the formation energies.", "On lattice sites, a larger slab moved those differences in rev-vdW-DF2 by a mean 0.11 eV (13% of their mean size) and at most 0.53 eV, in 18 cases, and the formation energies by a mean 0.09 eV (5% of their mean size) and at most 0.59 eV, in 20 cases.", "Between the atoms, a larger slab moved those differences in rev-vdW-DF2 by a mean 0.08 eV (4% of their mean size) and at most 0.37 eV, in 9 cases, and the formation energies by a mean 0.05 eV (4% of their mean size) and at most 0.20 eV, in 9 cases.", "With three times the starts, on the same potential, 1 of 119 states and 1 of 15 tops were new or over 0.05 eV lower."], "sites": [{"site_under_the_outermost_atoms_Å": 0.2, "the_guest_lies": "in the site", "formation_energy_eV": {"rev-vdW-DF2": 1.66, "RPBE": 1.71, "BEEF-vdW": 1.8, "r²SCAN+rVV10": 1.7, "range": "0.14 eV, 8% of their mean size", "signs": "agree"}, "energy_over_that_at_4.3_Å_eV": {"rev-vdW-DF2": -0.7, "RPBE": -0.61, "BEEF-vdW": -0.57, "r²SCAN+rVV10": -0.84, "range": "0.27 eV, 40% of their mean size", "signs": "agree"}, "in_rev-vdW-DF2": {"move_off_the_site_Å": 0.35, "height_over_the_clean_face's_outermost_atoms_Å": 0.16, "nearest_neighbours_Å": {"Al": [2.72, 2.72, 2.75, 2.75, 2.8, 2.8], "Rh": [2.86, 2.87, 3.15, 3.15]}, "bader_charge_e": 0.95, "largest_move_of_a_film_atom_Å": 0.16, "it_and_its_neighbours_Å": "Ti 0.00 0.00 0.16; Al 1.55 2.23 0.02; Al -1.55 -2.23 0.02; Al -2.65 0.73 0.01; Al 2.65 -0.74 0.01; Al -0.50 1.40 -2.21; Al 0.50 -1.40 -2.21; Rh -0.96 2.67 -0.18; Rh 0.96 -2.68 -0.18; Rh 1.94 0.68 -2.22; Rh -1.94 -0.69 -2.22"}}, {"site_under_the_outermost_atoms_Å": 2.3, "the_guest_lies": "in the site", "formation_energy_eV": {"rev-vdW-DF2": 1.42, "RPBE": 1.5, "BEEF-vdW": 1.58, "r²SCAN+rVV10": 1.51, "range": "0.16 eV, 11% of their mean size", "signs": "agree"}, "energy_over_that_at_4.3_Å_eV": {"rev-vdW-DF2": -0.95, "RPBE": -0.82, "BEEF-vdW": -0.78, "r²SCAN+rVV10": -1.03, "range": "0.25 eV, 28% of their mean size", "signs": "agree"}, "in_rev-vdW-DF2": {"move_off_the_site_Å": 0.43, "height_over_the_clean_face's_outermost_atoms_Å": -1.83, "nearest_neighbours_Å": {"Rh": [2.49, 2.49, 2.98, 2.98], "Al": [2.71, 2.71, 2.73, 2.73, 2.77, 2.77, 2.88, 2.88]}, "bader_charge_e": 1.09, "largest_move_of_a_film_atom_Å": 0.42, "it_and_its_neighbours_Å": "Ti 0.00 0.00 -1.83; Rh 1.82 0.65 -0.26; Rh -1.82 -0.65 -0.26; Al 1.52 2.21 -2.22; Al -1.52 -2.21 -2.22; Al 2.59 -0.76 -2.22; Al -2.59 0.76 -2.22; Al 0.58 -1.60 0.36; Al -0.58 1.60 0.36; Al -0.50 1.40 -4.29; Al 0.50 -1.40 -4.29; Rh -0.99 2.77 -2.24; Rh 0.99 -2.77 -2.24"}}, {"site_under_the_outermost_atoms_Å": 4.3, "the_guest_lies": "in the site", "formation_energy_eV": {"rev-vdW-DF2": 2.37, "RPBE": 2.32, "BEEF-vdW": 2.37, "r²SCAN+rVV10": 2.54, "range": "0.22 eV, 9% of their mean size", "signs": "agree"}, "in_rev-vdW-DF2": {"move_off_the_site_Å": 0.1, "height_over_the_clean_face's_outermost_atoms_Å": -4.23, "nearest_neighbours_Å": {"Al": [2.67, 2.67, 2.68, 2.68, 2.69, 2.69, 2.72, 2.72], "Rh": [2.82, 2.82, 2.94, 2.94, 3.01, 3.01]}, "bader_charge_e": 0.99, "largest_move_of_a_film_atom_Å": 0.16, "it_and_its_neighbours_Å": "Ti 0.00 0.00 -4.23; Al -1.53 -2.19 -4.31; Al 1.53 2.19 -4.31; Al 2.58 -0.74 -4.31; Al -2.58 0.74 -4.31; Al -0.52 1.47 -2.04; Al 0.52 -1.47 -2.04; Al -0.51 1.44 -6.48; Al 0.51 -1.44 -6.48; Rh 1.94 0.69 -2.31; Rh -1.94 -0.69 -2.31; Rh 0.98 -2.77 -4.31; Rh -0.98 2.77 -4.31; Rh 1.97 0.70 -6.40; Rh -1.97 -0.70 -6.40"}}], "run_times": ["rev-vdW-DF2 single points on a crystal at several volumes in VASP, 3 runs (1 to 2 atoms): 361 to 539 s each on 16 vCPUs (AMD EPYC).", "RPBE single points on a crystal at several volumes in VASP, 3 runs (1 to 2 atoms): 27 to 63 s each on 16 vCPUs (AMD EPYC, Intel Xeon).", "BEEF-vdW single points on a crystal at several volumes in VASP, 3 runs (1 to 2 atoms): 242 to 542 s each on 16 vCPUs (AMD EPYC, Intel Xeon).", "r²SCAN+rVV10 single points on a crystal at several volumes in VASP, 3 runs (1 to 2 atoms): 82 to 160 s each on 16 vCPUs (AMD EPYC).", "a search with the learned potential PET-MAD, 4 runs (72 atoms): 47 to 66 s each on 16 vCPUs (AMD EPYC).", "rev-vdW-DF2 relaxation of a slab in VASP, with the learned potential PET-MAD choosing the steps, 5 runs (72 atoms): 812 to 1,335 s each on 16 vCPUs (AMD EPYC).", "rev-vdW-DF2 single point on a slab in VASP, with Bader's charges by critic2, 4 runs (72 atoms): 408 to 1,077 s each on 16 vCPUs (AMD EPYC, Intel Xeon).", "RPBE, BEEF-vdW and r²SCAN+rVV10 single points on a slab in VASP, 4 runs (72 atoms): 3,312 to 5,391 s each on 16 vCPUs (AMD EPYC, Intel Xeon).", "rev-vdW-DF2 test for spin in VASP, 4 runs (72 atoms): 2,357 to 12,472 s each on 16 vCPUs (AMD EPYC)."]}